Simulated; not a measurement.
{"step": "CHCHCCHCHCHC* → CHCCHCHCHC* + CH*", "face": "NiSi(010)", "about": "Part of a network of reactions for the thermal atomic layer deposition of NiSi on itself. The slab was cut from the crystal at rev-vdW-DF2's lattice (a = 5.156, b = 3.364, c = 5.600 Å), and is 6.7 Å thick, with its lowest 40% of atoms held and Ni and Si outermost. In rev-vdW-DF2 its surface energy is 16% above that of the lowest face that was tried, (111), at chemical potentials midway between those of the film's equilibria with its two neighbouring solids. In rev-vdW-DF2's tests of this slab with Cl, CO and an adatom, a finer k-mesh than the energies' moved an energy of adsorption by up to 0.01 eV (0.9%), a wider cell (where the site was the same) by 0.05 eV (3.9%), and more held layers by 0.03 eV (2.3%), where the percentages are of those energies' mean size. Large adsorbates in the wide cell also shift the top atoms sideways, by up to 0.5 Å, which those tests don't cover. ", "method": "Plane-wave PAW DFT in our DFT code. rev-vdW-DF2 made the structures and vibrations, from starts that learned potentials proposed, and r²SCAN+rVV10, optB88-vdW and RPBE are single points on those structures. optB88-vdW is close kin to rev-vdW-DF2, so their agreement shows little, and RPBE has no dispersion, so it binds large fragments too weakly. A star marks what is adsorbed. Each fragment is alone in its cell on a clean face, where a film that grows is crowded and rough. Energies are electronic, with no zero-point energy unless they say so. The slab is Ni40Si40, with its lowest 32 atoms held, in a cell of 1.16 nm² by 22.5 Å, with a dipole correction. Its k-mesh is 2×2 shifted for structures and 3×3 shifted for energies, which are extrapolated from a Gaussian smearing of 0.2 eV. Each energy had a search for lower electronic states. rev-vdW-DF2's also tested for a magnet, and the other methods have spin only where it found one. Wavenumbers are with the slab held still, so by the reduced mass the stretch of a bond to one of its atoms is too low, by up to about half where that atom is much the lighter. Reactants and products are each at their lowest found, and apart, from runs that aren't among those timed here. Atoms count as bonded within 1.22 times the sum of their covalent radii plus 0.1 Å, and hollows of different stacking aren't told apart.", "search": "The learned potential PET-MAD began 18 scans and 40 guesses with the bonds half made, and refined the lowest, which it also tried at 24 other places. Another learned potential climbed from 32 copies of the lowest tops. DFT tried 1 of the lowest paths, and a lower one may exist. Moves between sites and conformers are taken to be faster than the step. One calculator jumped between all these structures, which is the likely cause of any warning on its trajectory's energy.", "known_errors": ["Against 15 barriers of small molecules on Ru, Rh, Ir and NiAl, derived from measurements (three are those of functionals that match molecular beams, one of them RPBE), the mean absolute error was 0.41 eV (46% of the mean size) in rev-vdW-DF2, 0.50 (55%) in r²SCAN+rVV10, 0.35 (39%) in optB88-vdW and 0.16 (18%) in RPBE. On average rev-vdW-DF2 put the 7 from the gas 0.56 eV (77%) too low, the 5 splittings on the surface 0.29 eV (31%) too low and the 3 recombinations 0.28 eV (22%) too high. In rev-vdW-DF2, 29 differences between them of over 0.2 eV (0.87 on average) were 58% off, and 86% had the right sign. So rev-vdW-DF2 missed our pass mark (0.2 eV and 25%, with differences under 50% off and 85% right in sign). RPBE met it. Trends between faces are barely tested. No measured case had a halogen, a precursor or a large ligand, or was on Mo or a silicide.", "A random 162 steps were searched again on PET-MAD alone, about three times as hard and from another seed. In rev-vdW-DF2 its top was over 0.1 eV lower (about 14% of a typical barrier) in 24, and that much higher in 11. Only 10 of the lower ones were converged saddles that lead to the products, and those were at most 0.5 eV lower.", "As a test of the program alone, VASP made r²SCAN+rVV10 single points on the same structures for 1099 steps of smaller fragments without spin. Its barriers differed from our DFT code's by a mean 0.004 eV (0.6% of their mean size), and by at most 0.03."], "outcome": "The top is a saddle that was converged on DFT's forces, with a negative curvature along its mode. DFT relaxations from its two sides gave the structures before and after it. Those could stop at 0.05 eV/Å, so either may be a shelf and no true minimum.", "top_above_the_reactants_eV": {"rev-vdW-DF2": 1.33, "r²SCAN+rVV10": 1.44, "optB88-vdW": 1.28, "RPBE": 1.17, "range": "0.27 eV, 21% of their mean size (0.16 eV without RPBE)"}, "reaction_energy_eV": {"rev-vdW-DF2": 0.41, "r²SCAN+rVV10": 0.35, "optB88-vdW": 0.39, "RPBE": 0.36, "range": "0.06 eV, 16% of their mean size (0.06 eV without RPBE)", "signs": "agree"}, "rates": {"about": "By transition-state theory, at kT/h over the highest in free energy of the top and the two sides, with no tunnelling, diffusion or count of equivalent paths. Where two fragments meet, a constant is per site, and is to be multiplied by both coverages. The adsorbate's atoms vibrate harmonically on a rigid slab, with imaginary modes and those under 50 cm⁻¹ raised to that, which understates the entropy of what is loosely bound.", "°C": [200, 300, 400], "forward": {"rev-vdW-DF2_zero_point_change_to_the_top_eV": -0.08, "rev-vdW-DF2_prefactor_over_the_top_at_300_°C_per_s": "1.5e+13", "log10_rate_constant_per_s": {"rev-vdW-DF2": [-0.2, 2.2, 3.8], "r²SCAN+rVV10": [-1.3, 1.3, 3.1], "optB88-vdW": [0.3, 2.6, 4.2], "RPBE": [1.5, 3.6, 5.1], "range": [2.8, 2.3, 2.0], "range_without_RPBE": [1.6, 1.3, 1.1]}}, "backward": {"rev-vdW-DF2_zero_point_change_to_the_top_eV": 0.02, "rev-vdW-DF2_prefactor_over_the_top_at_300_°C_per_s": "9.9e+12", "log10_rate_constant_per_s": {"rev-vdW-DF2": [2.9, 4.7, 5.9], "r²SCAN+rVV10": [1.2, 3.3, 4.7], "optB88-vdW": [3.3, 5.0, 6.2], "RPBE": [4.2, 5.7, 6.8], "range": [3.0, 2.4, 2.1], "range_without_RPBE": [2.1, 1.7, 1.5]}}}, "in_rev-vdW-DF2": {"apart": {"CHCHCCHCHCHC*": "C to 2 Si; C to 1 Ni (×4); C to 1 Ni and 1 Si (×2)", "CH*": "C to 1 Ni and 2 Si", "CHCCHCHCHC*": "C to 2 Si; C to 1 Ni (×3); C to 1 Ni and 1 Si (×2)"}, "along_the_path": {"before": {"eV_against_the_top_on_the_structures_mesh": -1.33, "parting_C9–C11_Å": 1.42, "bonded": "C to 2 Si; C to 1 Ni (×4); C to 1 Ni and 1 Si (×2)"}, "top": {"eV_against_the_top_on_the_structures_mesh": 0.0, "parting_C9–C11_Å": 2.23, "bonded": "C to 1 Ni and 2 Si (×2); C to 1 Ni; C to 1 Ni and 1 Si; C to 2 Ni"}, "after": {"eV_against_the_top_on_the_structures_mesh": -0.02, "parting_C9–C11_Å": 2.53, "bonded": "C to 1 Ni and 2 Si (×2); C to 1 Ni; C to 1 Ni and 1 Si; C to 2 Ni"}}, "at_the_top": {"bonds_to_the_slab_Å": {"C1–Si(s)": [1.85, 1.89], "C1–Ni(s)": [2.15], "C2–Ni(s)": [2.23], "C8–Si(s)": [1.88], "C8–Ni(s)": [2.11], "C9–Ni(s)": [1.9, 2.12], "C11–Si(s)": [1.91, 1.92], "C11–Ni(s)": [2.11]}, "own_bonds_Å": {"C1–C2": 1.42, "C2–C4": 1.44, "C4–C6": 1.38, "C6–C8": 1.45, "C8–C9": 1.41}, "bader_charge_e": -3.8, "bader_charges_e": {"C1": -1.48, "C2": -0.08, "C4": -0.01, "C6": -0.02, "C8": -0.76, "C9": -0.24, "C11": -1.4}, "work_function_eV": {"clean": 5.01, "with_it": 4.28}, "d_band_centre_of_the_bonded_atoms_when_clean_eV": -1.77, "largest_move_of_a_slab_atom_Å": 0.48, "wavenumbers_cm-1": "127i 108 211 228 320 339 371 417 432 458 500 535 571 629 695 734 815 841 875 883 928 931 977 1061 1141 1215 1222 1288 1356 1416 1500 2960 2987 3008 3028 3076", "structure_Å": "C1 0.00 0.00 0.90; C2 0.85 0.49 1.93; H3 0.77 1.54 2.21; C4 1.59 -0.34 2.83; H5 2.05 0.16 3.68; C6 1.75 -1.71 2.73; H7 2.30 -2.22 3.53; C8 1.34 -2.52 1.61; C9 1.80 -3.84 1.49; H10 2.31 -4.28 2.36; C11 0.13 -5.25 1.03; H12 0.08 -5.32 2.12; Si(s) 0.27 -1.72 0.28; Si(s) -1.35 0.94 -0.03; Ni(s) 1.95 0.15 0.02; Ni(s) 2.77 -2.61 0.05; Ni(s) 1.97 -5.03 0.02; Si(s) 0.54 -6.83 0.05; Si(s) -1.25 -4.35 0.04"}}, "notes_on_the_results": {"doubts": ["CHCHCCHCHCHC* moves an atom of the slab by 1.06 Å, so it doesn't simply lie on the face as that was cut.", "CHCCHCHCHC* moves an atom of the slab by 1.09 Å, so it doesn't simply lie on the face as that was cut."]}, "run_times": ["a search for a fragment's poses with the learned potential PET-MAD (92 atoms): 782 s on 16 vCPUs (Intel Xeon).", "a search for a step's saddles with the learned potential PET-MAD (92 atoms): 879 s on 16 vCPUs (AMD EPYC).", "rev-vdW-DF2 search for a saddle and its ends in our DFT code, with the learned potential PET-MAD choosing the steps (92 atoms): 452 s on 16 vCPUs (AMD EPYC).", "rev-vdW-DF2 relaxation of a slab in our DFT code (80 atoms): 40 s on 16 vCPUs (Intel Xeon).", "rev-vdW-DF2 single point on a slab in our DFT code, with a search for lower electronic states, 3 runs (80 to 92 atoms): 25 to 350 s each on 16 vCPUs (AMD EPYC, Intel Xeon).", "r²SCAN+rVV10 single point on a slab in our DFT code, with a search for lower electronic states, 2 runs (80 to 92 atoms): 243 to 281 s each on 16 vCPUs (Intel Xeon).", "optB88-vdW single point on a slab in our DFT code, with a search for lower electronic states, 2 runs (80 to 92 atoms): 48 to 139 s each on 16 vCPUs (Intel Xeon).", "RPBE single point on a slab in our DFT code, with a search for lower electronic states, 2 runs (80 to 92 atoms): 28 to 32 s each on 16 vCPUs (AMD EPYC).", "searches for saddles and their ends with a learned potential, and not DFT (92 atoms): 28 s on one shared H100.", "rev-vdW-DF2 force constants of an adsorbate by finite differences in our DFT code, 2 runs (92 atoms): 902 to 1,043 s each on 16 vCPUs (Intel Xeon)."]}